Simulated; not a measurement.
{"material": "amorphous SrTiO₃ on monolayer WS₂", "family": "amorphous insulators on monolayer channels", "design": {"channel": "WS2", "host": "Ti", "guest": "Sr", "share": 0.5, "nitrogen": 0}, "what": "one periodic stack of amorphous SrTiO₃ and monolayer WS₂, with two interfaces", "formula": "Sr23Ti23W12H8O73S24", "method": "A stack is periodic, with one perfect trigonal prismatic sheet of 12 formula units between the two faces of a film of the insulator. The film was melted and quenched alone by the learned potential PET-MAD, with every mass set to 25 u, and four hydrogens on each face, which extra anions balance (two H₂O in an oxide). Restraints kept it within 21 Å, the anions apart, and each hydrogen on an anion near its face. That potential, with D3's dispersion, laid the sheet on the film and set the stack's height. Then r²SCAN+rVV10 relaxed its atoms for up to about eight steps at Γ, and r²SCAN at one other k-point lined up the sheet and the film's middle by the potentials at their atoms. The insulator's edges are medians over 6 cells of the glass alone, which PET-MAD quenched and r²SCAN relaxed. They are from PBE0 with 1/ε∞ of exact exchange, in one snapshot of PET-MAD's zero-point and 300 K vibrations. The sheet is cut from the 2H crystal, as r²SCAN+rVV10 relaxes that. Its edges are the free sheet's in HSE06, each moved as spin–orbit coupling moves r²SCAN's. The code is our DFT code, but for the crystal, the spin–orbit shifts and the glass's ε∞, which are VASP's.", "check_against_measurements": {"summary": "This method failed its check, against 20 barriers for holes by photoemission on MoS₂ and WS₂ of one or more layers. A change of insulator was 1.31 eV off (root mean square), where 0.5 was allowed and predicting no change gives 1.28. The values were 1.0 eV off, and the worst, one each of TiO₂ and ZnO, 2.5 eV. Three changes of channel on silica were 0.95 eV off, against 0.57. Six conduction edges by internal photoemission were from 0.4 eV too low to 1.4 eV too high. These figures are from before hydrogen was tethered to the anions in the melt. The channel's gap, which the barrier for electrons subtracts, is unchecked, as are the density, the permittivity and the bonds.", "properties": {}}, "caveats": ["The barriers rest on the dipoles of the film's faces, which the potential and the assumed amount of hydrogen set, and the standard errors leave that out. The potential feels no long-range field, and nothing keeps a film unpolarised. So a stack's barriers are for the film's middle, between faces whose own can differ by 2 eV. An insulator that is grown on a sheet may meet it quite differently, and its screening of the sheet's gap isn't included.", "A stack has a gap if r²SCAN gives it over 0.3 eV at its one k-point. The others are averaged in, and the mean is unsound if they are the majority.", "By our own rule, a cell is partly crystallised if its cations' strongest Bragg peak is over half a perfect crystal's. Glassy ones have 0.15 to 0.4 of it, and some lie between.", "The hybrid's gaps of these glasses can miss those of real films by about 2 eV either way. Silica's is 9.9 eV against a measured 8.9 (Afanas'ev and Stesmans, 2000).", "The quick quench leaves defects in some films, such as molecules of water, or silicon with under four anions."], "this_stack": {"electron_barrier_ev": 2.66, "hole_barrier_ev": 0.998, "r2scan_gap_at_one_k_point_ev": 1.942}, "mean_of_all_stacks": {"electron_barrier_ev": 2.744, "hole_barrier_ev": 0.913, "percent_with_a_gap": 100.0}, "partly_crystallised": false, "strongest_bragg_peak_of_the_cations": 0.257, "closest_pair_across_without_hydrogen": {"atoms": "S–O", "angstrom": 2.89}, "hydrogens_on_no_anion": 0, "oxygens_with_two_or_more_hydrogens": 0, "quench_ps": 15.6, "structure_from_learned_potential": {"lattice_angstrom": [[10.97, 0.0, 0.0], [-5.485, 9.5, 0.0], [0.0, 0.0, 25.491]], "sites_fractional": [["W", 0.1433, 0.6569, 0.0478], ["S", 0.81, 0.3256, 0.9846], ["S", 0.8089, 0.3227, 0.1076], ["W", 0.3104, 0.99, 0.0458], ["S", 0.977, 0.6591, 0.9883], ["S", 0.9759, 0.6569, 0.109], ["W", 0.1435, 0.158, 0.0451], ["S", 0.81, 0.823, 0.9848], ["S", 0.8086, 0.8251, 0.1075], ["W", 0.3097, 0.4906, 0.0457], ["S", 0.9765, 0.1575, 0.9839], ["S", 0.9762, 0.1572, 0.1063], ["W", 0.4766, 0.8235, 0.0462], ["S", 0.142, 0.4915, 0.9861], ["S", 0.1417, 0.4872, 0.1072], ["W", 0.4772, 0.3246, 0.0457], ["S", 0.1431, 0.9894, 0.9849], ["S", 0.145, 0.9933, 0.1068], ["W", 0.6435, 0.6575, 0.0461], ["S", 0.311, 0.3251, 0.9841], ["S", 0.3099, 0.3248, 0.1062], ["W", 0.8091, 0.99, 0.0454], ["S", 0.4771, 0.6574, 0.9848], ["S", 0.4759, 0.6565, 0.1073], ["W", 0.6435, 0.1567, 0.0456], ["S", 0.308, 0.8209, 0.9855], ["S", 0.3113, 0.825, 0.108], ["W", 0.8089, 0.4899, 0.0472], ["S", 0.4764, 0.1573, 0.9844], ["S", 0.4771, 0.1579, 0.1066], ["W", 0.9759, 0.8253, 0.0474], ["S", 0.6449, 0.4916, 0.9848], ["S", 0.6417, 0.4903, 0.1075], ["W", 0.9749, 0.3231, 0.0459], ["S", 0.6419, 0.9892, 0.9842], ["S", 0.6436, 0.9908, 0.1069], ["Sr", 0.7657, 0.4781, 0.8234], ["O", 0.4821, 0.0643, 0.4763], ["O", 0.5691, 0.2177, 0.8308], ["Ti", 0.723, 0.3092, 0.6579], ["Ti", 0.4953, 0.3117, 0.7134], ["O", 0.8832, 0.2374, 0.3238], ["Sr", 0.2104, 0.3425, 0.7392], ["Sr", 0.8409, 0.0257, 0.6873], ["O", 0.2234, 0.5683, 0.2142], ["O", 0.0092, 0.7972, 0.3833], ["Ti", 0.1264, 0.8502, 0.5946], ["O", 0.7085, 0.2049, 0.6023], ["Sr", 0.0556, 0.5177, 0.6471], ["O", 0.2489, 0.8442, 0.5458], ["O", 0.1751, 0.3673, 0.3357], ["O", 0.5217, 0.8945, 0.6333], ["Sr", 0.472, 0.0704, 0.5766], ["O", 0.5089, 0.2038, 0.663], ["O", 0.2241, 0.039, 0.6149], ["O", 0.5065, 0.4003, 0.307], ["O", 0.6987, 0.6972, 0.2273], ["O", 0.5267, 0.1586, 0.2658], ["O", 0.3983, 0.9688, 0.8704], ["O", 0.8868, 0.3883, 0.5089], ["Ti", 0.5986, 0.2451, 0.451], ["O", 0.7867, 0.1633, 0.8433], ["O", 0.8663, 0.6903, 0.7791], ["O", 0.3328, 0.3524, 0.5869], ["O", 0.5663, 0.6073, 0.8401], ["O", 0.5315, 0.2646, 0.3889], ["O", 0.7962, 0.0066, 0.4882], ["O", 0.3851, 0.9205, 0.7663], ["O", 0.1392, 0.5596, 0.5545], ["O", 0.0945, 0.3234, 0.4816], ["Ti", 0.5406, 0.0215, 0.8044], ["Sr", 0.9728, 0.0771, 0.2899], ["Ti", 0.6389, 0.7358, 0.292], ["O", 0.3466, 0.2093, 0.7557], ["O", 0.162, 0.0255, 0.312], ["Ti", 0.8523, 0.2442, 0.7667], ["O", 0.2846, 0.5454, 0.6651], ["O", 0.9775, 0.5611, 0.8784], ["O", 0.009, 0.1317, 0.3972], ["O", 0.9488, 0.7981, 0.5734], ["Ti", 0.0743, 0.1418, 0.468], ["O", 0.5192, 0.8773, 0.5283], ["O", 0.9841, 0.9228, 0.7163], ["Ti", 0.9626, 0.8751, 0.7856], ["Sr", 0.8062, 0.5495, 0.5305], ["O", 0.0369, 0.651, 0.465], ["Ti", 0.9649, 0.611, 0.3971], ["Ti", 0.056, 0.4806, 0.4835], ["O", 0.8686, 0.299, 0.6907], ["O", 0.6627, 0.0893, 0.7485], ["O", 0.5833, 0.3516, 0.5017], ["O", 0.0551, 0.1144, 0.5475], ["Sr", 0.4551, 0.7671, 0.7172], ["Sr", 0.2348, 0.977, 0.7138], ["O", 0.811, 0.4845, 0.6297], ["Sr", 0.2945, 0.2312, 0.3654], ["O", 0.4561, 0.6668, 0.2952], ["Ti", 0.0128, 0.3022, 0.3723], ["Sr", 0.3131, 0.6591, 0.37], ["Sr", 0.2772, 0.0551, 0.2233], ["O", 0.7025, 0.6616, 0.3424], ["O", 0.1582, 0.8163, 0.2551], ["Ti", 0.1766, 0.1816, 0.6016], ["Ti", 0.6222, 0.9903, 0.4649], ["O", 0.4759, 0.487, 0.4064], ["Ti", 0.3651, 0.5367, 0.8413], ["O", 0.2778, 0.5901, 0.886], ["O", 0.8504, 0.907, 0.8342], ["O", 0.0258, 0.4582, 0.4077], ["Sr", 0.3213, 0.4338, 0.2482], ["Ti", 0.6055, 0.4771, 0.371], ["Sr", 0.2101, 0.7366, 0.8337], ["O", 0.5648, 0.8718, 0.8251], ["Sr", 0.2102, 0.9174, 0.4534], ["Sr", 0.8057, 0.8554, 0.4068], ["O", 0.4172, 0.6297, 0.5643], ["O", 0.7593, 0.4765, 0.2348], ["O", 0.2495, 0.1823, 0.4592], ["O", 0.73, 0.9179, 0.3093], ["O", 0.7817, 0.9363, 0.5904], ["O", 0.255, 0.3456, 0.8406], ["O", 0.9693, 0.1802, 0.763], ["O", 0.6795, 0.4057, 0.7294], ["Sr", 0.3101, 0.1471, 0.8483], ["Sr", 0.7781, 0.6591, 0.6883], ["O", 0.5745, 0.8806, 0.4107], ["Ti", 0.4077, 0.5209, 0.6296], ["O", 0.4435, 0.3151, 0.2063], ["O", 0.1369, 0.926, 0.8085], ["Ti", 0.6705, 0.7885, 0.8128], ["Sr", 0.407, 0.4422, 0.4959], ["Sr", 0.0335, 0.3666, 0.8738], ["O", 0.3078, 0.8923, 0.3622], ["O", 0.2871, 0.6384, 0.4678], ["O", 0.3139, 0.5837, 0.7806], ["Sr", 0.6143, 0.0719, 0.3387], ["O", 0.7178, 0.1723, 0.4323], ["O", 0.0821, 0.2101, 0.6502], ["Ti", 0.1514, 0.8495, 0.3253], ["O", 0.6811, 0.7935, 0.7426], ["O", 0.9453, 0.4177, 0.792], ["O", 0.1323, 0.1823, 0.2192], ["O", 0.4495, 0.4362, 0.6865], ["O", 0.0664, 0.6331, 0.335], ["Sr", 0.0186, 0.5678, 0.2447], ["Ti", 0.5849, 0.8185, 0.5895], ["O", 0.9934, 0.9393, 0.4746], ["O", 0.7225, 0.7267, 0.5082], ["Ti", 0.3123, 0.7039, 0.5316], ["Ti", 0.5696, 0.3334, 0.2517], ["O", 0.587, 0.6799, 0.6367], ["Sr", 0.886, 0.197, 0.5545], ["Ti", 0.8605, 0.8853, 0.5309], ["O", 0.127, 0.7643, 0.6526], ["O", 0.7732, 0.5064, 0.4068], ["H", 0.7502, 0.5597, 0.2275], ["H", 0.2944, 0.6641, 0.2216], ["H", 0.6873, 0.7255, 0.1929], ["H", 0.105, 0.1925, 0.1843], ["H", 0.7969, 0.0805, 0.846], ["H", 0.5973, 0.2042, 0.8652], ["H", 0.9769, 0.6031, 0.9114], ["H", 0.4373, 0.9562, 0.9023]]}, "structure_after_r2scan": {"lattice_angstrom": [[10.97, 0.0, 0.0], [-5.485, 9.5, 0.0], [0.0, 0.0, 25.491]], "sites_fractional": [["W", 0.1046, 0.6678, 0.0462], ["S", 0.7719, 0.3361, 0.9833], ["S", 0.7704, 0.3334, 0.1069], ["W", 0.2718, 0.0007, 0.0446], ["S", 0.9375, 0.6692, 0.9854], ["S", 0.9374, 0.6682, 0.1078], ["W", 0.1064, 0.1696, 0.0454], ["S", 0.7714, 0.8341, 0.9836], ["S", 0.7718, 0.8364, 0.1069], ["W", 0.2725, 0.5026, 0.0461], ["S", 0.9393, 0.1688, 0.9835], ["S", 0.938, 0.1683, 0.1065], ["W", 0.4386, 0.8344, 0.0453], ["S", 0.1065, 0.5026, 0.985], ["S", 0.1032, 0.5, 0.1073], ["W", 0.4387, 0.3355, 0.0453], ["S", 0.1049, 0.002, 0.9835], ["S", 0.1066, 0.0025, 0.1066], ["W", 0.6053, 0.6684, 0.0457], ["S", 0.2724, 0.3368, 0.9838], ["S", 0.2734, 0.3362, 0.1071], ["W", 0.7712, 0.0012, 0.0448], ["S", 0.4392, 0.6678, 0.9841], ["S", 0.4391, 0.6689, 0.1077], ["W", 0.6052, 0.1677, 0.0445], ["S", 0.2702, 0.8322, 0.9839], ["S", 0.2725, 0.8352, 0.1072], ["W", 0.7707, 0.5008, 0.0459], ["S", 0.4379, 0.1686, 0.983], ["S", 0.4389, 0.1675, 0.1058], ["W", 0.9383, 0.8359, 0.0458], ["S", 0.6055, 0.5021, 0.9837], ["S", 0.6043, 0.5007, 0.1073], ["W", 0.9377, 0.3352, 0.0452], ["S", 0.6046, 0.0005, 0.983], ["S", 0.6053, 0.002, 0.1065], ["Sr", 0.7845, 0.4526, 0.8232], ["O", 0.4775, 0.0448, 0.4735], ["O", 0.5539, 0.2107, 0.8332], ["Ti", 0.7326, 0.2966, 0.6577], ["Ti", 0.5081, 0.3047, 0.7136], ["O", 0.8905, 0.2209, 0.3392], ["Sr", 0.2284, 0.3477, 0.7419], ["Sr", 0.8662, 0.0269, 0.6858], ["O", 0.2292, 0.5564, 0.2123], ["O", 0.0268, 0.8011, 0.3826], ["Ti", 0.1328, 0.8417, 0.5931], ["O", 0.7183, 0.1967, 0.6008], ["Sr", 0.0683, 0.5125, 0.6477], ["O", 0.2556, 0.8324, 0.5454], ["O", 0.1853, 0.3525, 0.3398], ["O", 0.5277, 0.8927, 0.6337], ["Sr", 0.4779, 0.0645, 0.5764], ["O", 0.5191, 0.2006, 0.661], ["O", 0.2329, 0.0326, 0.6095], ["O", 0.5178, 0.3922, 0.3065], ["O", 0.6962, 0.6829, 0.226], ["O", 0.5403, 0.1575, 0.2617], ["O", 0.3868, 0.9551, 0.8672], ["O", 0.9025, 0.3933, 0.5059], ["Ti", 0.6017, 0.2268, 0.4535], ["O", 0.821, 0.2291, 0.8445], ["O", 0.8806, 0.6681, 0.779], ["O", 0.3537, 0.3526, 0.5884], ["O", 0.5822, 0.6407, 0.8518], ["O", 0.5567, 0.26, 0.3883], ["O", 0.7883, 0.9712, 0.4854], ["O", 0.3958, 0.9122, 0.7608], ["O", 0.1493, 0.5466, 0.5539], ["O", 0.0842, 0.3093, 0.4676], ["Ti", 0.5392, 0.0287, 0.8015], ["Sr", 0.9864, 0.0828, 0.2953], ["Ti", 0.6459, 0.7324, 0.2911], ["O", 0.355, 0.2031, 0.7544], ["O", 0.1774, 0.0275, 0.3101], ["Ti", 0.8801, 0.256, 0.7647], ["O", 0.2961, 0.5372, 0.6677], ["O", 0.9918, 0.5566, 0.8801], ["O", 0.0306, 0.1126, 0.3987], ["O", 0.9524, 0.7861, 0.5743], ["Ti", 0.0913, 0.1339, 0.4696], ["O", 0.5241, 0.869, 0.5292], ["O", 0.9803, 0.899, 0.7143], ["Ti", 0.9621, 0.8527, 0.7842], ["Sr", 0.8165, 0.5382, 0.5341], ["O", 0.0517, 0.6514, 0.4637], ["Ti", 0.981, 0.6128, 0.3951], ["Ti", 0.0712, 0.4839, 0.4803], ["O", 0.8846, 0.289, 0.6885], ["O", 0.6782, 0.1139, 0.7526], ["O", 0.594, 0.3352, 0.5049], ["O", 0.0666, 0.1354, 0.548], ["Sr", 0.4757, 0.764, 0.7165], ["Sr", 0.2364, 0.9731, 0.7105], ["O", 0.8196, 0.4738, 0.6313], ["Sr", 0.3117, 0.2222, 0.3685], ["O", 0.4621, 0.6624, 0.2949], ["Ti", 0.034, 0.2957, 0.3829], ["Sr", 0.3241, 0.6592, 0.3702], ["Sr", 0.2808, 0.0568, 0.2224], ["O", 0.7089, 0.6583, 0.3415], ["O", 0.1717, 0.8201, 0.2523], ["Ti", 0.1931, 0.1819, 0.6007], ["Ti", 0.618, 0.9671, 0.4647], ["O", 0.49, 0.475, 0.4073], ["Ti", 0.3845, 0.5478, 0.8446], ["O", 0.2867, 0.5972, 0.8862], ["O", 0.8748, 0.898, 0.8398], ["O", 0.0503, 0.4706, 0.4044], ["Sr", 0.3274, 0.426, 0.2521], ["Ti", 0.6204, 0.4723, 0.3699], ["Sr", 0.2031, 0.7208, 0.8236], ["O", 0.6097, 0.9264, 0.8349], ["Sr", 0.2188, 0.9097, 0.454], ["Sr", 0.8247, 0.8512, 0.406], ["O", 0.4294, 0.6252, 0.5671], ["O", 0.7698, 0.4741, 0.2306], ["O", 0.2686, 0.1804, 0.4633], ["O", 0.7392, 0.9151, 0.3063], ["O", 0.789, 0.9294, 0.589], ["O", 0.2781, 0.3539, 0.8426], ["O", 0.9815, 0.1742, 0.7651], ["O", 0.6913, 0.3901, 0.7311], ["Sr", 0.2987, 0.1336, 0.8455], ["Sr", 0.7799, 0.6429, 0.6905], ["O", 0.5735, 0.8697, 0.4069], ["Ti", 0.4219, 0.5174, 0.632], ["O", 0.45, 0.3151, 0.2051], ["O", 0.1423, 0.9145, 0.8025], ["Ti", 0.6915, 0.8168, 0.8218], ["Sr", 0.4449, 0.4515, 0.4986], ["Sr", 0.0621, 0.373, 0.8724], ["O", 0.3218, 0.8937, 0.3603], ["O", 0.2996, 0.6318, 0.4683], ["O", 0.3409, 0.5945, 0.7829], ["Sr", 0.6223, 0.0677, 0.3381], ["O", 0.7283, 0.1595, 0.4453], ["O", 0.1168, 0.1979, 0.6578], ["Ti", 0.1655, 0.8511, 0.3234], ["O", 0.7007, 0.8062, 0.752], ["O", 0.999, 0.4364, 0.7838], ["O", 0.1332, 0.18, 0.22], ["O", 0.4769, 0.4423, 0.6889], ["O", 0.0777, 0.6376, 0.3312], ["Sr", 0.032, 0.5759, 0.242], ["Ti", 0.5922, 0.8146, 0.5914], ["O", 0.0059, 0.9335, 0.48], ["O", 0.7223, 0.7012, 0.5109], ["Ti", 0.3205, 0.6944, 0.5328], ["Ti", 0.5796, 0.3314, 0.2491], ["O", 0.5974, 0.6838, 0.6413], ["Sr", 0.8721, 0.1825, 0.5405], ["Ti", 0.8583, 0.866, 0.5313], ["O", 0.1378, 0.7593, 0.6513], ["O", 0.7911, 0.5146, 0.4048], ["H", 0.758, 0.5565, 0.2248], ["H", 0.3057, 0.6486, 0.222], ["H", 0.7044, 0.7298, 0.1932], ["H", 0.1036, 0.1984, 0.1868], ["H", 0.7671, 0.13, 0.8534], ["H", 0.5705, 0.1921, 0.8688], ["H", 0.9943, 0.6131, 0.9093], ["H", 0.4296, 0.9231, 0.8927]]}, "definitions": "The barrier for holes is the channel's valence edge less the insulator's, and that for electrons is the insulator's conduction edge less the channel's. By our own rule, the glass's valence edge passes over one filled level for every 20 anions, which in oxides usually puts it 0.2 to 0.7 eV under the highest, and with nitrogen can put it further. Its conduction edge passes over up to as many empty levels that are spread over fewer than ten atoms.", "run_times": ["r²SCAN and HSE06 on the channel in our DFT code, 2 runs (3 to 12 atoms): 22 to 28 s each on 16 vCPUs (AMD EPYC, Intel Xeon).", "melt, quench and vibrations of the glass with PET-MAD, 6 runs (105 atoms): 3,037 to 3,179 s each on 4 vCPUs (AMD EPYC).", "r²SCAN relaxation of the glass in our DFT code, 6 runs (105 atoms): 158 to 1,038 s each on 16 vCPUs (AMD EPYC, Intel Xeon).", "levels of the glass in our DFT code, once with HSE06 and twice with dielectric-dependent PBE0, 6 runs (105 atoms): 430 to 1,844 s each on 16 vCPUs (AMD EPYC, Intel Xeon).", "melt and quench of the film with PET-MAD, 16 runs (127 atoms): 1,414 to 2,764 s each on 4 vCPUs (AMD EPYC, Intel Xeon).", "relaxation of the sheet on the film with PET-MAD and D3, 16 runs (163 atoms): 468 to 763 s each on 4 vCPUs (AMD EPYC).", "r²SCAN+rVV10 relaxation of the stack in our DFT code, 16 runs (163 atoms): 71 to 188 s each on 16 vCPUs (AMD EPYC, Intel Xeon)."]}